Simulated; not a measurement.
{"fragment": "CHOH", "formula": "CH2O", "covered_by": "CH2CHCH2*, 2 in the cell, or 1.8 a nm²", "face": "Ir(211)", "about": "Part of a network of reactions for the thermal atomic layer deposition of Ir on itself. The slab was cut from the crystal at rev-vdW-DF2's lattice (a = 3.859 Å), and is 8.5 Å thick, with its lowest 50% of atoms held. It has (111) terraces three atoms wide, between (100) steps. In rev-vdW-DF2's tests of this slab with Cl, CO and an adatom, a finer k-mesh than the energies' moved an energy of adsorption by up to 0.008 eV (0.4%), a wider cell (where the site was the same) by 0.009 eV (0.5%), and more held layers by 0.02 eV (1.2%), where the percentages are of those energies' mean size.", "method": "Plane-wave PAW DFT in our DFT code. rev-vdW-DF2 made the structures and vibrations, from starts that learned potentials proposed, and r²SCAN+rVV10, optB88-vdW and RPBE are single points on those structures. optB88-vdW is close kin to rev-vdW-DF2, so their agreement shows little. RPBE has no dispersion, so it binds large fragments too weakly, to the slab and to each other. A star marks what is adsorbed. Energies are electronic, with no zero-point energy unless they say so. PET-MAD ran with D3 dispersion. The slab is Ir72, with its lowest 36 atoms held, in a cell of 1.09 nm² by 25 Å, with a dipole correction. Its k-mesh is 2×2 shifted for structures and 3×3 shifted for energies, which are extrapolated from a Gaussian smearing of 0.2 eV. Each energy had a search for lower electronic states. rev-vdW-DF2's also tested for a magnet, and the other methods have spin only where it found one. In a bond or a structure the slab's atoms are marked (s) and the layer's (l), and z is from the slab's highest atom under the layer alone. Atoms count as bonded within 1.22 times the sum of their covalent radii plus 0.1 Å, and hollows of different stacking aren't told apart. Wavenumbers are with the slab held still, so by the reduced mass the stretch of a bond to one of its atoms is too low, by up to about half where that atom is much the lighter. The layer is held still too, so the stretch of a heavy atom's bond to one of its light atoms can be several times too low. The layer's copies are spectators, and whatever the equation names is added to them. Every structure has that same count, which stay whole on the slab but are arranged anew, and its energy is taken against the layer alone, as its own search arranged it, which needn't be the lowest way. What is added can squeeze the spectators into the rest of a small cell, which can cost more than on a wide face at this coverage. Only a metal atom that is added, bare or in a complex, may bond to spectators, and not if one of its ligands is their like. Any other bond to one counts as another species, and so as another step. Whether such a layer would form, or last at a process's temperature, isn't tested here.", "the_layer_alone_in_rev-vdW-DF2": {"copies_by_their_bonds": {"C to 1 Ir (×2); C to 2 Ir": 2}}, "known_errors": ["Against 9 binding energies of H, O and small molecules on Ru, Rh and Ir, derived from measurements, the mean absolute error was 0.33 eV (29% of the mean size) in rev-vdW-DF2, 0.49 (43%) in r²SCAN+rVV10, 0.33 (29%) in optB88-vdW and 0.29 (25%) in RPBE. In rev-vdW-DF2, all of them were too strong. RPBE's error is mostly that of NH₃ and two alkanes, which it binds too weakly or not at all. In rev-vdW-DF2, 7 differences between them of over 0.2 eV (0.61 on average) were 25% off, and 100% had the right sign. So rev-vdW-DF2 missed our pass mark (0.2 eV and 25%, with differences under 50% off and 85% right in sign). Trends between faces are barely tested. No measured case had a halogen, a precursor or a large ligand, or was on Mo or a compound.", "That check is of clean faces. Among spectators only two values were checked, water's binding among O on Ru and CO's barrier to burning among O on Rh (with 0.44 of a layer, against the measured 0.5), and the mean absolute error was 0.18 eV (20% of the mean size) in rev-vdW-DF2, 0.33 (37%) in r²SCAN+rVV10, 0.18 (21%) in optB88-vdW and 0.27 (30%) in RPBE. These are too few for a pass.", "A lower arrangement may exist. A fragment that is no step's reactant has seldom had such a start.", "Of 161 random states and tops on covered faces, a search twice as long from another seed found one lower by over 0.1 eV for 29 (18%), by 1.12 eV at most, and only a higher one for 25. It found one for 1 of the 2 that had none.", "In 14 random cases with no spin in the narrower cells, VASP's r²SCAN+rVV10 gave the saddles' heights over their two ends within 0.008 eV of this program's on average (1.0% of their mean size), and 0.04 eV at worst."], "search": "The learned potential PET-MAD relaxed 68 starts, and then 32 changes to the lowest. Some were set aside, as it bonded to a spectator (4 starts); it broke up (1 start). Another learned potential relaxed the lowest again. DFT relaxed 5 of the proposed structures.", "reaction": "CH4(g) + H2O(g) → CHOH* + 2 H2(g)", "its_energy_eV": {"covered": {"rev-vdW-DF2": 0.47, "r²SCAN+rVV10": 0.51, "optB88-vdW": 0.46, "RPBE": 1.19, "range": "0.73 eV, 111% of their mean size (0.05 eV without RPBE)", "signs": "agree"}, "clean": {"rev-vdW-DF2": 0.45, "r²SCAN+rVV10": 0.47, "optB88-vdW": 0.47, "RPBE": 1.1}}, "rise_from_the_clean_face_eV": {"rev-vdW-DF2": 0.02, "r²SCAN+rVV10": 0.04, "optB88-vdW": -0.01, "RPBE": 0.09, "range": "0.10 eV, of values near zero (0.05 eV without RPBE)", "signs": "too near zero to tell"}, "in_rev-vdW-DF2": {"bonded": "C to 2 Ir", "bonded_on_the_clean_face": "C to 2 Ir", "bonds_to_the_slab_Å": {"C1–Ir(s)": [2.08, 2.09]}, "own_bonds_Å": {"C1–H2": 1.1, "C1–O3": 1.37, "O3–H4": 0.99}, "bader_charge_e": -0.15, "bader_charges_e": {"C1": 0.32, "H2": 0.05, "O3": -1.06, "H4": 0.55}, "work_function_eV": {"the_layer_alone": 4.35, "with_it": 4.55}, "wavenumbers_cm-1": "92 137 285 326 474 527 813 1078 1166 1341 2925 3322", "to_the_nearest_spectators_Å": ["C1–H(l) 3.18", "C1–H(l) 3.34"], "structure_Å": "C1 0.00 0.00 1.50; H2 -0.43 -0.53 2.37; O3 0.81 1.00 1.97; H4 1.20 1.48 1.20; Ir(s) -1.40 0.37 -0.01; Ir(s) 0.64 -1.29 -0.01; H(l) -2.46 1.73 2.54; H(l) 2.51 -1.97 2.50"}, "run_times": ["a search for a fragment's layers with the learned potential PET-MAD (136 atoms): 4,141 s on 16 vCPUs (AMD EPYC).", "anneals by molecular dynamics, and relaxations with a learned potential, and not DFT (88 atoms): 62 s on one shared H100.", "relaxations with a learned potential, and not DFT, 2 runs (88 to 92 atoms): 2 s each on one shared H100.", "rev-vdW-DF2 relaxation of a slab in our DFT code, 9 runs (88 to 92 atoms): 85 to 683 s each on 16 vCPUs (AMD EPYC, Intel Xeon).", "rev-vdW-DF2 single point on a slab in our DFT code, with a search for lower electronic states, 4 runs (88 to 92 atoms): 65 to 674 s each on 16 vCPUs (AMD EPYC, Intel Xeon).", "a search for a fragment's poses with the learned potential PET-MAD (76 atoms): 165 s on 16 vCPUs (AMD EPYC).", "a search for a fragment's poses among spectators with the learned potential PET-MAD (92 atoms): 509 s on 16 vCPUs (Intel Xeon).", "r²SCAN+rVV10 single point on a slab in our DFT code, with a search for lower electronic states, 2 runs (88 to 92 atoms): 243 to 265 s each on 16 vCPUs (AMD EPYC).", "optB88-vdW single point on a slab in our DFT code, with a search for lower electronic states, 2 runs (88 to 92 atoms): 70 to 123 s each on 16 vCPUs (AMD EPYC, Intel Xeon).", "RPBE single point on a slab in our DFT code, with a search for lower electronic states, 2 runs (88 to 92 atoms): 40 to 45 s each on 16 vCPUs (AMD EPYC).", "rev-vdW-DF2 force constants of an adsorbate by finite differences in our DFT code (92 atoms): 452 s on 16 vCPUs (AMD EPYC)."]}